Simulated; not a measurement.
{"formula": "VPt6In", "space_group": "P4/mmm", "property": "relaxed structure and formation energy", "method": {"name": "r²SCAN", "program": "our DFT code", "known_error": "On magnetic metals in our tests, it missed measured formation enthalpies by 0.08 eV per atom and volumes by 2% on average. Its competing phases and elements may have used one too. Put on one zero, their energies agreed within 0.13 meV per atom in nine of ten, but about one magnetic run in fifty ended in another state."}, "notes": ["A learned potential took the relaxation's first steps, and DFT finished it. No distortion of lower symmetry was looked for, except any that an order of spins or orbitals brings, so the crystal may be unstable against one.", "The values with spin–orbit coupling rest on a further run, with no atom moved and the spins started along c. All the others leave it out. In our tests on six compounds, our DFT code and VASP differed by 0.01 eV per atom on average in the coupling's effect on the formation energy.", "The hull is built from a list of measured and predicted phases of these elements, in the same method. Most of those were relaxed by a learned potential and then loosely by DFT, which in a few left the potential's cell as it was.", "In our tests the cohesive energies of 22 transition metals missed by 0.4 eV per atom on average, and a compound carries its elements' errors in proportion.", "The states at the Fermi level are averaged over about 0.1 eV.", "A label such as Pt1 counts that element's sites, in the structure's order.", "The formation energy is relative to bcc V, fcc Pt and tetragonal In.", "Our list of phases has no other structure of this formula, so none was compared.", "r²SCAN can give a metal moments that are too large, or that the real one lacks, and can choose the wrong order."], "caution": "Some of these results are doubtful; see the notes after them.", "structure": {"cell": {"a": 3.947, "c": 7.94}, "sites": [["V", "1a", 0, 0, 0], ["Pt", "1c", 0.5, 0.5, 0], ["Pt", "1d", 0.5, 0.5, 0.5], ["Pt", "4i", 0, 0.5, 0.2372], ["In", "1b", 0, 0, 0.5]], "relaxed_in": "r²SCAN", "before_relaxation": {"source": "a calculated one from the Alexandria database", "space_group": "P4/mmm", "cell": {"a": 3.974, "c": 7.997}, "sites": [["V", "1a", 0, 0, 0], ["Pt", "1c", 0.5, 0.5, 0], ["Pt", "1d", 0.5, 0.5, 0.5], ["Pt", "4i", 0, 0.5, 0.2349], ["In", "1b", 0, 0, 0.5]]}}, "values": {"formation_energy_eV_per_atom": -0.509, "energy_above_hull_meV_per_atom": 0, "cohesive_energy_eV_per_atom": 5.65, "band_gap_eV": 0.0, "states_at_fermi_level_per_eV_per_atom": 0.64, "unenhanced_sommerfeld_coefficient_mJ_per_K2_per_mol_of_atoms": 1.51, "density_g_per_cm3": 17.94, "volume_Å3_per_atom": 15.46, "magnetic_order": "antiferromagnetic", "kind_of_order_is_decided_in_this_method": false, "net_moment_μB_per_formula_unit": 0.0, "formation_energy_with_spin_orbit_eV_per_atom": -0.485, "band_gap_with_spin_orbit_eV": 0.0, "states_at_fermi_level_with_spin_orbit_per_eV_per_atom": 0.6, "dimensions_of_bonding": 3, "is_polar": false, "nearest_neighbours_Å": {"Pt–Pt": 2.73, "V–Pt": 2.73, "Pt–In": 2.79}, "neighbours": {"V": "12 Pt (8 at 2.73 and 4 at 2.79 Å) [cuboctahedron]", "Pt1": "8 Pt at 2.73 Å and 4 V at 2.79 Å [cuboctahedron]", "Pt2": "4 In at 2.79 Å and 8 Pt at 2.87 Å [cuboctahedron]", "Pt3": "2 V at 2.73 Å, 8 Pt (2 at 2.73, 4 at 2.79 and 2 at 2.87 Å) and 2 In at 2.87 Å [cuboctahedron]", "In": "12 Pt (4 at 2.79 and 8 at 2.87 Å) [cuboctahedron]"}, "shortest_distances_of_other_pairs_Å": {"V–V": 3.95, "In–In": 3.95, "V–In": 3.97}, "lowest_mixture_of_other_formulas": [{"formula": "VPt9In2", "space_group": "P4/mmm", "share_of_atoms": 0.75, "formation_energy_eV_per_atom": -0.489, "structure_is_from": "Alexandria"}, {"formula": "VPt3", "space_group": "Pm-3m", "share_of_atoms": 0.25, "formation_energy_eV_per_atom": -0.524, "structure_is_from": "the Materials Project"}], "energy_above_that_mixture_meV_per_atom": -12}, "notes_on_the_results": {"notes": ["The relaxed crystal is itself among the listed phases, one from Alexandria.", "The magnetic order is undecided, since the lowest states are too close to rank with confidence."]}, "run_times": {"relaxation_and_ground_state": ["The learned potential PET-OMat, first guess at the structure, which DFT may not use (8 atoms): 19 s on 4 vCPUs (AMD EPYC).", "Our DFT code, r²SCAN single point, 11 runs: from 9 s (8 atoms, 64 k-points, spin-polarised) to 42 s (8 atoms, 784 k-points, spin-polarised) on 4 vCPUs (AMD EPYC), summing to 4.0 min.", "Our DFT code, r²SCAN single point, 6 runs (spin-polarised): from 15 s (16 atoms, 196 k-points, light settings) to 39 s (32 atoms, 98 k-points, light settings) on 16 vCPUs (AMD EPYC), summing to 2.3 min.", "Our DFT code, r²SCAN relaxation (8 atoms, 294 k-points, spin-polarised, 4 steps): 12 s on 16 vCPUs (AMD EPYC).", "Our DFT code, r²SCAN single point with band energies (16 atoms, 392 k-points, bands at 111 k-points, spin-polarised): 43 s on 16 vCPUs (AMD EPYC).", "Our DFT code, r²SCAN single point with density of states (16 atoms, 98 k-points, 784-point k-mesh for the density of states, spin-polarised): 27 s on 16 vCPUs (AMD EPYC).", "Our DFT code, r²SCAN+SOC single point with density of states (16 atoms, 98 k-points, 784-point k-mesh for the density of states): 6.7 min on 16 vCPUs (AMD EPYC).", "Together these used 3.0 vCPU-hours."]}}